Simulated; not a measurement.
{"material": "amorphous SiO₂/largely crystalline HfO₂ with an oxide layer of 75% Sm and 25% Zr", "family": "dipole layers between amorphous silica and largely crystalline hafnia", "design": {"dopant": "Zr", "codopant": "Sm", "share": 75}, "added_cations_1e14_per_cm2": {"Sm": 5.44, "Zr": 1.81}, "method": "Learned potentials made this structure. NEP89 quenched the two films, and PET-MAD relaxed them, and then, with every mass set to 25 u, melted the middle of the stack at 5000 K, held it at 3200 K for 4.5 ps, cooled it to 1400 K in 9 ps and then to 100 K, and relaxed it. r²SCAN in our DFT code at 500 eV (PAW, Γ point, dipole correction) then relaxed it for up to 12 steps, towards 0.12 eV/Å. Atoms tagged 0 stayed where the potentials put them, and those tagged 2 moved as one body. The undoped stacks' and crystalline oxides' values were calculated beforehand in our DFT code, with the same PAW files. A threshold shift is the vacuum step of a blank, which is the same stack with a layer of HfO₂, less this stack's. The learned potential is poor for open 4f shells, so it melted Y in place of Sm, and only the DFT relaxation tells the two apart. There Sm is trivalent, with its 4f electrons held in the core, so their levels are left out of the gap.", "check_against_measurements": "This method missed its check: for six elements, differences between mean shifts were 0.32 V off, where 0.25 was allowed and predicting no change gives 0.44. That supports a large change's direction, and not its size. The other quantities are unchecked. No measured shift was compared for Sm. No measured shift was compared for Zr.", "limits": "There is no silicon channel, gate metal or fixed charge, and the layer was put at the interface by hand. The potentials have no explicit long-range electrostatics. PET-MAD's energies favour large dipoles more than r²SCAN's do, so it probably exaggerates differences between layers. The slab's free faces can set its gap. The melt's height is fixed by an assumed volume for each oxide, which the added thickness mostly repeats.", "note": "This is one small glass. Its step scatters from glass to glass by 0.6 to 1.2 V, depending on the layer, so only the mean of many is a prediction. A state's shares are as our DFT code divides it among the atoms, and another division would give other shares.", "caution": "Some of these results are doubtful; see the notes after them.", "zero_of_the_shifts": "The blank only adds HfO₂ to HfO₂, which should shift nothing, yet its vacuum step lies 0.26 ± 0.05 V from that of the stack with no layer, for an unknown cause. So the zero of these shifts is unsure by about that much, and those from the blank were mostly more negative than the measured ones.", "threshold_shift_of_all_cells_V": {"mean": -0.406, "standard_error": 0.067, "cells": 128, "mean_from_the_stack_with_no_layer": -0.142}, "r2SCAN": {"vacuum_step_hafnia_less_silica_eV": 0.059, "slab_gap_eV": 3.871, "highest_filled_state_shares": {"O": 0.94, "Si": 0.0, "Hf": 0.04, "Zr": 0.0, "Sm": 0.02}, "lowest_empty_state_shares": {"O": 0.65, "Si": 0.19, "Hf": 0.02, "Zr": 0.07, "Sm": 0.07}, "threshold_shift_V": -1.428, "largest_force_left_eV_per_angstrom": 0.071, "dopants": {"Sm": {"effective_coordination_number": 5.4, "oxygen_bond_angstrom": 2.321, "share_of_its_oxygens_on_Si": 0.39, "share_of_its_oxygens_on_Hf": 0.71}, "Zr": {"effective_coordination_number": 4.52, "oxygen_bond_angstrom": 2.018, "share_of_its_oxygens_on_Si": 0.4, "share_of_its_oxygens_on_Hf": 0.6}}, "Si_O_Si_bridges": 43, "oxygens_on_one_Si": 10, "O_O_bonds": 0}, "structure_from_the_learned_potentials": {"cell_angstrom": [10.5, 10.5, 29.0], "elements": "O O Si O O O O Si Si O O Si O O O Si O O Si Si Si O O Si O O O Si O O Si Si O O O O O Si Si O O O Si Si O O Si O O Si O O O O O O O O O Si O Si Si O O O O Si Si O O Si Hf O O O Hf Hf O O O Hf O Hf O Hf Hf O O Hf Hf O O O O Hf O O O O Hf Hf O Hf Hf O O O O O O O O O Hf Hf Hf Hf O O O O O Hf O O Hf O O O O Hf O O O Hf Hf O O O Hf O O O O O Zr O Sm Sm Sm Sm Sm O Sm O O O O O Zr O O O O", "tags": "100010111010110001101101111100110011101101010001000101011110010100001000112212121111212222222122211212122112112211121222122111111112122211221221111111111111111111111", "positions_angstrom": [[0.201, 2.57, 12.879], [0.514, 7.755, 7.899], [7.578, 5.099, 5.938], [5.448, 2.96, 7.292], [5.832, 6.545, 12.469], [6.96, 9.418, 5.721], [9.391, 7.975, 11.557], [9.678, 3.294, 11.873], [2.699, 0.506, 9.382], [1.35, 4.02, 5.354], [3.149, 0.04, 10.89], [0.034, 3.964, 6.338], [1.348, 1.374, 9.531], [4.858, 9.19, 12.752], [3.249, 5.728, 5.584], [6.077, 6.374, 8.192], [7.47, 6.648, 5.364], [9.911, 6.142, 9.654], [10.293, 1.201, 9.88], [3.808, 7.034, 6.348], [4.177, 4.111, 11.197], [9.784, 2.656, 10.382], [5.039, 7.69, 5.519], [6.681, 2.545, 11.759], [1.04, 6.767, 11.625], [7.861, 9.8, 10.31], [6.615, 1.635, 10.413], [6.624, 5.824, 11.303], [6.71, 7.757, 7.625], [0.316, 5.029, 7.529], [6.614, 0.126, 9.679], [4.217, 9.332, 11.243], [4.504, 6.445, 7.722], [2.979, 3.756, 7.425], [10.226, 2.083, 15.786], [5.364, 9.69, 10.13], [10.24, 4.832, 12.033], [4.164, 3.02, 8.249], [9.83, 6.38, 11.264], [5.056, 4.3, 19.153], [4.05, 3.232, 5.101], [2.032, 6.218, 9.264], [5.555, 2.891, 5.686], [9.051, 1.07, 16.274], [9.461, 0.794, 8.532], [3.743, 1.508, 8.658], [9.966, 0.881, 7.002], [8.12, 3.032, 12.265], [0.534, 10.145, 6.69], [2.902, 4.169, 5.834], [2.411, 9.718, 8.429], [6.114, 6.188, 9.805], [6.595, 4.036, 5.174], [5.906, 4.126, 11.511], [0.008, 2.388, 6.726], [8.537, 10.058, 12.95], [8.185, 5.818, 11.44], [3.328, 5.458, 11.398], [10.195, 0.055, 11.061], [0.559, 6.25, 8.54], [9.084, 4.483, 5.772], [8.958, 9.515, 11.477], [1.488, 8.949, 7.344], [4.304, 3.78, 9.65], [8.576, 0.774, 6.192], [6.12, 1.372, 5.511], [6.996, 5.216, 7.473], [7.029, 0.372, 6.447], [2.409, 6.679, 10.775], [2.605, 8.134, 6.458], [6.599, 0.377, 8.071], [6.583, 7.89, 6.0], [3.218, 3.735, 19.414], [10.34, 9.781, 18.904], [6.444, 5.559, 23.891], [1.525, 0.311, 22.085], [1.511, 3.072, 16.614], [2.636, 9.058, 22.367], [1.338, 3.752, 18.476], [9.302, 3.809, 21.886], [1.746, 1.0, 17.32], [1.528, 0.464, 19.237], [8.133, 9.035, 20.3], [7.184, 4.017, 18.941], [4.002, 2.061, 23.855], [10.291, 8.545, 17.167], [0.05, 0.308, 23.472], [4.055, 0.312, 21.891], [9.251, 2.06, 23.846], [2.639, 2.061, 22.376], [7.886, 5.558, 22.363], [9.249, 5.564, 23.842], [6.446, 9.054, 23.891], [2.763, 1.91, 20.183], [1.193, 2.059, 23.899], [5.301, 0.305, 23.476], [4.053, 3.808, 21.892], [0.29, 7.372, 15.693], [4.125, 0.168, 18.023], [6.772, 3.806, 22.084], [2.159, 6.782, 15.86], [5.299, 7.306, 23.469], [8.163, 5.557, 20.207], [5.3, 3.807, 23.477], [7.888, 2.058, 22.369], [6.324, 3.105, 17.317], [5.083, 8.192, 18.8], [1.522, 3.809, 22.086], [7.725, 1.204, 15.334], [8.369, 7.891, 17.826], [9.3, 7.308, 21.88], [6.772, 0.307, 22.082], [6.494, 0.271, 19.253], [6.593, 5.734, 17.809], [2.985, 10.139, 16.173], [0.047, 3.809, 23.474], [6.374, 7.675, 17.288], [2.636, 5.56, 22.369], [1.192, 5.561, 23.893], [9.304, 0.312, 21.884], [6.434, 9.252, 16.013], [4.05, 7.306, 21.885], [6.445, 2.055, 23.895], [4.775, 9.955, 19.701], [7.953, 2.339, 20.214], [3.325, 6.083, 17.371], [8.705, 0.454, 19.689], [1.337, 4.845, 15.586], [1.924, 8.643, 17.306], [0.007, 1.585, 19.83], [9.728, 10.096, 15.92], [0.047, 7.308, 23.466], [0.282, 7.102, 18.896], [1.519, 7.309, 22.074], [4.002, 9.056, 23.841], [7.886, 9.057, 22.361], [5.011, 4.692, 16.914], [2.69, 9.341, 20.123], [6.77, 7.308, 22.074], [1.194, 9.055, 23.891], [9.019, 7.31, 19.732], [9.251, 9.059, 23.837], [4.001, 5.561, 23.847], [8.46, 1.026, 17.754], [2.548, 5.439, 20.259], [3.534, 3.162, 12.309], [4.268, 2.419, 14.206], [3.389, 7.96, 10.909], [10.151, 3.717, 19.811], [0.113, 0.638, 13.957], [6.597, 10.322, 14.095], [1.657, 4.388, 13.462], [6.167, 0.979, 17.172], [4.975, 3.982, 14.993], [2.627, 7.281, 19.156], [5.899, 1.761, 12.921], [8.935, 3.957, 18.159], [3.472, 3.312, 17.29], [3.554, 8.346, 15.334], [5.578, 6.587, 15.666], [4.679, 7.247, 14.022], [2.351, 2.637, 14.688], [4.669, 0.757, 15.322], [3.013, 6.179, 14.044], [1.889, 10.382, 14.603]]}, "structure_after_r2SCAN": {"cell_angstrom": [10.5, 10.5, 29.0], "elements": "O O Si O O O O Si Si O O Si O O O Si O O Si Si Si O O Si O O O Si O O Si Si O O O O O Si Si O O O Si Si O O Si O O Si O O O O O O O O O Si O Si Si O O O O Si Si O O Si Hf O O O Hf Hf O O O Hf O Hf O Hf Hf O O Hf Hf O O O O Hf O O O O Hf Hf O Hf Hf O O O O O O O O O Hf Hf Hf Hf O O O O O Hf O O Hf O O O O Hf O O O Hf Hf O O O Hf O O O O O Zr O Sm Sm Sm Sm Sm O Sm O O O O O Zr O O O O", "tags": "100010111010110001101101111100110011101101010001000101011110010100001000112212121111212222222122211212122112112211121222122111111112122211221221111111111111111111111", "positions_angstrom": [[0.188, 2.644, 12.672], [0.514, 7.755, 7.899], [7.578, 5.099, 5.938], [5.448, 2.96, 7.292], [5.762, 6.657, 12.437], [6.96, 9.418, 5.721], [9.481, 8.069, 11.417], [9.619, 3.365, 11.746], [2.66, 0.537, 9.358], [1.35, 4.02, 5.354], [3.065, 0.08, 10.868], [0.034, 3.964, 6.338], [1.334, 1.448, 9.457], [4.716, 9.245, 12.707], [3.249, 5.728, 5.584], [6.077, 6.374, 8.192], [7.47, 6.648, 5.364], [9.874, 6.155, 9.604], [10.283, 1.292, 9.838], [3.808, 7.034, 6.348], [4.178, 4.16, 11.137], [9.727, 2.758, 10.237], [5.039, 7.69, 5.519], [6.627, 2.618, 11.704], [1.037, 6.745, 11.582], [7.829, 9.849, 10.283], [6.583, 1.706, 10.353], [6.58, 5.925, 11.312], [6.71, 7.757, 7.625], [0.316, 5.029, 7.529], [6.58, 0.18, 9.678], [4.14, 9.381, 11.198], [4.504, 6.445, 7.722], [2.979, 3.756, 7.425], [10.101, 2.222, 15.644], [5.317, 9.767, 10.127], [10.127, 4.906, 11.938], [4.164, 3.02, 8.249], [9.789, 6.447, 11.203], [4.892, 4.344, 18.984], [4.05, 3.232, 5.101], [2.031, 6.202, 9.239], [5.555, 2.891, 5.686], [8.926, 1.21, 16.128], [9.461, 0.794, 8.532], [3.743, 1.508, 8.658], [9.966, 0.881, 7.002], [8.079, 3.086, 12.17], [0.534, 10.145, 6.69], [2.902, 4.169, 5.834], [2.411, 9.718, 8.429], [6.09, 6.216, 9.792], [6.595, 4.036, 5.174], [5.884, 4.209, 11.492], [0.008, 2.388, 6.726], [8.563, 10.064, 12.876], [8.134, 6.002, 11.436], [3.35, 5.515, 11.358], [10.182, 0.159, 11.014], [0.559, 6.25, 8.54], [9.084, 4.483, 5.772], [8.973, 9.578, 11.401], [1.488, 8.949, 7.344], [4.35, 3.848, 9.593], [8.576, 0.774, 6.192], [6.12, 1.372, 5.511], [6.996, 5.216, 7.473], [7.029, 0.372, 6.447], [2.408, 6.71, 10.735], [2.605, 8.134, 6.458], [6.599, 0.377, 8.071], [6.583, 7.89, 6.0], [3.045, 3.843, 19.235], [10.15, 9.913, 18.758], [6.19, 5.717, 23.734], [1.271, 0.469, 21.928], [1.417, 3.132, 16.413], [2.382, 9.216, 22.21], [1.226, 3.859, 18.221], [9.048, 3.967, 21.729], [1.564, 1.076, 17.146], [1.309, 0.615, 19.086], [7.918, 9.204, 20.143], [7.028, 4.186, 18.827], [3.748, 2.219, 23.698], [10.102, 8.627, 17.039], [-0.204, 0.466, 23.315], [3.801, 0.47, 21.734], [8.997, 2.218, 23.689], [2.385, 2.219, 22.218], [7.632, 5.716, 22.206], [8.995, 5.722, 23.685], [6.192, 9.212, 23.734], [2.56, 2.052, 20.018], [0.939, 2.217, 23.742], [5.047, 0.463, 23.319], [3.799, 3.966, 21.734], [0.116, 7.443, 15.576], [3.922, 0.313, 17.924], [6.518, 3.964, 21.927], [2.006, 6.898, 15.759], [5.045, 7.464, 23.312], [7.945, 5.729, 20.066], [5.046, 3.965, 23.32], [7.634, 2.216, 22.212], [6.26, 3.347, 17.091], [4.883, 8.375, 18.711], [1.268, 3.967, 21.928], [7.617, 1.355, 15.176], [8.166, 8.026, 17.679], [9.046, 7.466, 21.723], [6.518, 0.465, 21.924], [6.299, 0.43, 19.142], [6.355, 5.908, 17.772], [2.872, 10.203, 16.098], [-0.207, 3.967, 23.317], [6.17, 7.796, 17.206], [2.382, 5.718, 22.212], [0.938, 5.719, 23.736], [9.05, 0.47, 21.727], [6.296, 9.319, 15.882], [3.796, 7.464, 21.728], [6.191, 2.213, 23.738], [4.577, 10.151, 19.613], [7.727, 2.499, 20.048], [3.185, 6.146, 17.24], [8.524, 0.626, 19.544], [1.293, 4.935, 15.423], [1.733, 8.712, 17.169], [-0.187, 1.765, 19.672], [9.591, 10.22, 15.81], [-0.207, 7.466, 23.309], [0.053, 7.224, 18.772], [1.265, 7.467, 21.917], [3.748, 9.214, 23.684], [7.632, 9.215, 22.204], [4.872, 4.792, 16.739], [2.467, 9.541, 19.996], [6.516, 7.466, 21.917], [0.94, 9.213, 23.734], [8.796, 7.481, 19.597], [8.997, 9.217, 23.68], [3.747, 5.719, 23.69], [8.32, 1.186, 17.604], [2.259, 5.493, 20.105], [3.467, 3.155, 12.136], [4.115, 2.448, 14.077], [3.35, 8.012, 10.796], [10.058, 4.016, 19.664], [0.111, 0.704, 13.822], [6.558, 10.341, 13.962], [1.622, 4.532, 13.269], [5.985, 1.176, 17.039], [4.685, 4.113, 14.771], [2.506, 7.423, 19.072], [5.815, 1.847, 12.836], [8.756, 4.2, 17.997], [3.386, 3.333, 17.092], [3.547, 8.407, 15.412], [5.499, 6.625, 15.562], [4.574, 7.371, 13.991], [2.176, 2.611, 14.482], [4.516, 0.822, 15.2], [2.857, 6.433, 13.911], [1.887, 10.306, 14.444]]}, "notes_on_the_results": {"known_limit": "Where our DFT code holds a lanthanide's 4f shell in the core, it uses pslibrary's PAW files with an added f projector. That projector was set by agreement with VASP, so a repeat in VASP isn't wholly independent. "}, "run_times": ["melt and quench of 2 cells with the learned potential PET-MAD, 64 runs (165 atoms): 2,221 to 6,675 s each on 4 vCPUs (AMD EPYC, Intel Xeon).", "r²SCAN relaxation in our DFT code, 128 runs (165 atoms): 161 to 1,222 s each on 16 vCPUs (AMD EPYC, Intel Xeon).", "HSE06 single point in our DFT code, 4 runs (165 atoms): 526 to 1,057 s each on 16 vCPUs (AMD EPYC, Intel Xeon)."]}